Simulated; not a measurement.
{"formula": "SrMgZnGe2", "space_group": "I-4m2", "property": "surface energy and work function", "of": {"face": "(1 0 1)", "terminations": ["Mg, with Ge at 0.55 Å beneath it as cut", "Sr, with Zn at 1.03 Å beneath it as cut"]}, "method": {"name": "r²SCAN on a slab", "program": "dft", "known_error": "In our r²SCAN tests, work functions were 0.2 eV too low on average and up to 0.7 (37 faces of 16 crystals), and five elements' mean surface energies within 21% of measurement; compounds' are untested."}, "notes": ["The surface stress is rough: in our test on one face of a metal, it went from 0.8 to 1.9 N/m with the mesh and the thickness.", "The cut breaks 15.1 Sr–Ge (3.38 Å), 11.4 Sr–Mg (3.55 Å), 7.6 Mg–Zn (3.12 Å), 3.8 Mg–Ge (2.67 Å), 3.8 Sr–Zn (3.55 Å) and 3.8 Zn–Ge (2.67 Å) bonds per nm², for the two new faces together.", "The slab's two sides differ, so its energy and stress are their means, and any pair of numbers is in the order of the terminations.", "The slab is bare and stoichiometric. A learned potential (PET-OMat) chose its cut and starting positions, from which r²SCAN relaxed it, with its middle held. A reconstruction may have been missed, and no other thickness was tried."], "structure": {"cell": {"a": 4.418, "c": 11.109}, "sites": [["Sr", "2a", 0, 0, 0], ["Mg", "2c", 0, 0.5, 0.25], ["Zn", "2d", 0, 0.5, 0.75], ["Ge", "4e", 0, 0, 0.3846]], "relaxed_in": "r²SCAN", "starting_structure": "a calculated one from the Alexandria database", "slab": {"atoms": 20, "thickness_A": 16.4, "surface_cell": {"a": 4.42, "b": 6.37, "gamma": 110.3}}}, "values": {"mean_surface_energy_J_per_m2": 0.85, "work_function_eV": [3.67, 2.36], "mean_tensile_surface_stress_averaged_over_directions_N_per_m": 1.2, "outer_atoms_move_out_from_slab_middle_A": [{"Mg": 0.03}, {"Sr": -0.32}]}, "ground_state": {"method": "r²SCAN", "program": "dft", "energy_above_hull_meV_per_atom": 16, "magnetic_order": "none"}, "notes_on_the_results": {"notes": ["Another cut of this face gives 0.84 J/m², as the mean of its two sides."]}, "run_times": {"this_property": ["The learned potential PET-OMat, first guess at the structure, which DFT may not use (5 atoms): 9 s on 4 vCPUs (Intel Xeon).", "The learned potential PET-OMat, screening and relaxations of candidate slabs, 3 runs (at most 112 atoms): from 36 s (1 face) to 2.9 min (12 faces) on 16 vCPUs, summing to 4.1 min.", "r²SCAN relaxation in a fixed cell, 4 runs (cell with vacuum): from 32 s (20 atoms, 81 k-points, 6 steps) to 2.0 min (30 atoms, 45 k-points, 6 steps) on 16 vCPUs, summing to 4.8 min.", "r²SCAN single point, 6 runs: from 29 s (20 atoms, 169 k-points, cell with vacuum) to 84 s (30 atoms, 91 k-points, cell with vacuum) on 16 vCPUs, summing to 5.7 min.", "r²SCAN single point, 2 runs (5 atoms): 1.9 min (2,093 k-points) and 1.9 min (2,704 k-points) on 4 vCPUs (Intel Xeon).", "Together these used 4.1 vCPU-hours.", "These runs were for 4 cuts of its faces together."]}}